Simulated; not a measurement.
{"formula": "Y2MnPdO6", "space_group": "P2_1/c", "property": "orbital make-up of the electronic states", "method": {"name": "r²SCAN+U (U = 1.7 eV on Mn), with Löwdin's projections of the states", "program": "our DFT code", "known_error": "In our tests on eleven compounds of Cr to Ni, VASP's U, which acts on other orbitals than our DFT code's, gave the d states 1 to 9 points more of the valence edge, in one made the lowest empty state another band's, and moved the d states' centre up by up to 0.4 eV and the anion's p down by up to 0.6 in the five where those were compared, while another choice of orbitals often changes a share by 10 to 60% of itself."}, "notes": ["Our DFT code projects the states on free atoms' orbitals, made orthogonal by Löwdin's method, and our own script averages over energy, so counts and shares are approximate.", "A shell's centre is the mean energy of the middle 80% of its filled states, over all its element's atoms, and its marks are the means around their 10% and 90% points. Its count includes its share of the bonds, so a formally empty shell has one too.", "What a shell has below the lowest energy that is counted, as in the 2s bands of N, O and F, is left out, so its count can be short.", "Energies are from the valence-band top, and states are counted down to −12 eV. A shell may have gaps between its marks, so its centre is a mean and needn't be a level. Weight in a distant band can pull a mark far out, and the centre too.", "The U lowers the filled states of the shell that it acts on and raises the empty ones, so these figures depend on its size.", "The shares of the highest filled and the lowest empty state are means over any states that are degenerate with them. Those within 0.3 eV can differ, since a flatter band nearby can outweigh that state.", "The rest of the states lies in shells that aren't named, such as most elements' outer s, or in no orbital, as between the atoms. Most metals' empty p shells aren't projected on, so their neighbours' counts and shares take in part of that weight.", "The d shell of Y is wide enough to take in part of the neighbours' states, so its weight in the filled states can be too high.", "The remaining notes are on the crystal's structure and ground state.", "r²SCAN+U can choose the wrong magnetic order, or give one to a crystal that really has none."], "caution": "The crystal's structure or ground state is in some doubt; see the notes after the results.", "values": {"filled_shells": {"Y 4d": {"electrons_per_atom": 1.2, "centre_eV": -4.37, "lower_mark_eV": -6.3, "upper_mark_eV": -2.3}, "Mn 3d": {"electrons_per_atom": 4.8, "centre_eV": -4.89, "lower_mark_eV": -6.7, "upper_mark_eV": -2.1}, "Pd 4d": {"electrons_per_atom": 8.4, "centre_eV": -3.33, "lower_mark_eV": -6.0, "upper_mark_eV": -1.1}, "O 2p": {"electrons_per_atom": 5.0, "centre_eV": -3.88, "lower_mark_eV": -6.1, "upper_mark_eV": -1.8}}, "shares_within_0.3_eV_of_the_valence_band_top_percent": {"O 2p": 51, "Pd 4d": 39, "Mn 3d": 3, "Y 4d": 2, "the rest": 5}, "shares_within_0.3_eV_of_the_conduction_band_bottom_percent": {"Pd 4d": 53, "Mn 3d": 23, "O 2p": 17, "Y 4d": 1, "the rest": 6}, "shares_of_the_highest_filled_state_percent": {"O 2p": 54, "Pd 4d": 40, "Y 4d": 1, "the rest": 5}, "shares_of_the_lowest_empty_state_percent": {"Pd 4d": 55, "Mn 3d": 26, "O 2p": 12, "Y 4d": 1, "the rest": 6}, "other_spins_edge_below_the_valence_band_top_eV": 1.17, "other_spins_edge_above_the_conduction_band_bottom_eV": 0.29, "top_and_bottom_have_opposite_spins": true}, "structure": {"cell": {"a": 5.297, "b": 5.715, "c": 9.183, "beta": 123.89}, "sites": [["Y", "4e", 0.2756, 0.076, 0.7522], ["Mn", "2a", 0, 0, 0], ["Pd", "2d", 0.5, 0, 0.5], ["O", "4e", 0.1102, 0.0508, 0.2352], ["O", "4e", 0.2363, 0.7121, 0.0675], ["O", "4e", 0.3526, 0.1756, 0.0548]], "relaxed_in": "r²SCAN+U (U = 1.7 eV on Mn)", "starting_structure": "a calculated one from the Open Quantum Materials Database"}, "ground_state": {"method": "r²SCAN+U", "program": "our DFT code", "energy_above_hull_meV_per_atom": 80, "magnetic_order": "ferromagnetic", "kind_of_order_is_decided_in_this_method": false}, "notes_on_the_results": {"notes": ["The remaining notes are on the crystal's structure and ground state.", "The magnetic order is undecided, since the lowest states are too close to rank with confidence.", "The crystal has moments on Pd, which has no U, and in our tests on such compounds the gap in r²SCAN+U was typically a third of HSE06's."]}, "run_times": {"this_property": ["Our DFT code, r²SCAN+U single point with density of states (20 atoms, 120 k-points, 880-point k-mesh for the density of states, spin-polarised): 1.7 min on 16 vCPUs (AMD EPYC)."]}}